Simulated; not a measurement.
{"formula": "KMnP4O12", "space_group": "C2/m", "property": "Bader charges", "method": {"name": "r²SCAN+U (U = 1.7 eV on Mn), with Bader's analysis of the density", "program": "our DFT code", "known_error": "In our tests on over 100 crystals, our DFT code's and VASP's mean charges of an element differed by 0.01 e in the median, and by about 0.3 e at most, in perchlorates, where our DFT code's match a calculation with all the electrons."}, "notes": ["Sites are numbered by element in the order of the structure's list, and are given only where an element's atoms differ by 0.05 e or more.", "A Bader charge is not an oxidation state: in a salt it's usually smaller, and in an alloy it also counts how the atoms share the space.", "Our own script averages the atoms' charges, and gives any maximum of the density on a bond between two like atoms of a non-metal or metalloid to those atoms.", "The remaining notes are on the crystal's structure and ground state.", "In our tests on oxides, the gap in r²SCAN with a U missed measured ones by 0.5 eV on average, and was about as often too wide as too narrow.", "r²SCAN+U can choose the wrong magnetic order, or give one to a crystal that really has none."], "values": {"mean_charges_e": {"K": 0.91, "Mn": 1.99, "P": 3.88, "O": -1.53}, "charges_of_unlike_sites_e": {"O1": -1.59, "O2": -1.59, "O3": -1.53, "O4": -1.6, "O5": -1.48, "O6": -1.47, "O7": -1.54}, "mean_basin_volumes_Å3": {"K": 20.5, "Mn": 7.7, "P": 2.9, "O": 16.6}}, "structure": {"cell": {"a": 16.598, "b": 12.298, "c": 5.267, "beta": 101.58}, "sites": [["K", "4i", 0.0964, 0, 0.7293], ["Mn", "4e", 0.25, 0.25, 0], ["P", "8j", 0.0763, 0.2211, 0.1735], ["P", "8j", 0.1875, 0.3807, 0.4854], ["O", "4g", 0, 0.2843, 0], ["O", "4i", 0.3481, 0, 0.5778], ["O", "8j", 0.0499, 0.1224, 0.2896], ["O", "8j", 0.106, 0.3132, 0.3858], ["O", "8j", 0.14, 0.2075, 0.0058], ["O", "8j", 0.2093, 0.3714, 0.7757], ["O", "8j", 0.2476, 0.1447, 0.6639]], "relaxed_in": "r²SCAN+U (U = 1.7 eV on Mn)", "starting_structure": "a calculated one from the Materials Cloud three-dimensional crystals database, as copied in the data set Massive Atomic Diversity"}, "ground_state": {"method": "r²SCAN+U", "program": "our DFT code", "energy_above_hull_meV_per_atom": 0, "magnetic_order": "antiferromagnetic"}, "notes_on_the_results": {"notes": ["The basins leave out 9% of the cell, where the density is under 0.001 electrons per bohr³."]}, "run_times": {"this_property": ["Our DFT code, r²SCAN+U single point with Bader charges (72 atoms, 45 k-points, spin-polarised): 3.6 min on 16 vCPUs (AMD EPYC)."]}}